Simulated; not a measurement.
{"material": "perovskite BaTiO₃ with 6 Ca for Ba in 8 formula units, with its cations in a quasi-random order, stress-free", "wanted": "its permittivity, soft modes and gap, as a capacitor's dielectric", "series": ["perovskite BaTiO₃ with n times 1 Ca for Ba, with its cations in a quasi-random order, stress-free: the share changes", "perovskite ATiO₃ with 6 Ca for A in 8 formula units, with its cations in a quasi-random order, stress-free: A changes", "perovskite BaTiO₃ with 6 M for Ba in 8 formula units, with its cations in a quasi-random order, stress-free: M changes", "perovskite BaMO₃ with 6 Ca for Ba in 8 formula units, with its cations in a quasi-random order, stress-free: M changes"], "method": "Plane-wave PAW DFT in VASP 6.6.1 (a patched build, r10), at 0 K and without spin, in a neutral periodic cell, Ba₂Ca₆Ti₈O₂₄. It has a cutoff of 600 eV, mostly the GW potentials, a correction for Pulay stress, and 8 k-points, moved a quarter of a step off Γ. Its cations' order is the one in that cell whose pair correlations are nearest to a random alloy's. The learned potential PET-MAD searched for distortions from 34 shaken starts, and PBEsol relaxed its lowest 2 minima and went on from the lowest. As the cell repeats, its remaining Ba atoms form endless rows of sites under 4 Å apart. Each functional relaxed the atoms and the lattice itself, and went on downhill wherever a vibration at Γ was unstable, alone or with a strain, whose stiffness was taken from the learned potential. So only distortions with this cell's period were tried. Force constants are by central differences: along all 117 directions in PBEsol, and along the soft and polar ones (18 in r²SCAN+rVV10 and 18 in the LDA) in the others, with PBEsol's between the rest. Optical permittivities and Born charges are by perturbation theory, which VASP doesn't have for meta-GGAs. So each permittivity that is labelled r²SCAN+rVV10 has that functional's structure and forces, but PBEsol's optical part and Born charges on that structure. For fields of 1 MV/cm, the atoms are relaxed at fixed strain under the field's forces on their zero-field Born charges, with the symmetry that the field leaves. Gaps are on a finer mesh through Γ. A hybrid's is for the r²SCAN+rVV10 structure, as PBEsol's gap there plus the hybrid's change from it on a coarse mesh. The dielectric-dependent hybrid is PBE0 with its share of exact exchange set to 1 over PBEsol's mean optical permittivity there.", "definitions": "Permittivities are relative and at fixed strain, for one domain with classical ions at 0 K, and have no part from moving walls, hopping defects or carriers. a, b and c are the conventional axes of the ideal perovskite structure, as this cell deforms them. Where it shears them, values along a, b and c are along the three perpendicular directions that lie nearest to them. A mean is a third of the trace. A numerical range is for every force constant being 0.1 eV/Å² stiffer or softer, and a permittivity is given as over a value where a direction that carries a dipole is too flat to resolve. The permittivity between two fields is the change in electric displacement over the change in field, each applied to the relaxed cell. An axis's soft mode is the lowest transverse vibration that gives at least a tenth of the ions' permittivity along it, or else the one that gives most. Where several give about a tenth, a slight change in the forces can change which that is. A negative frequency is an imaginary one. A polar distortion is one that allows a polarisation which the ions on their ideal sites wouldn't, and may be only a dopant's off-centring. Shifts are from the nearest ideal sites, less the anions' mean shift. Their polarisation has no part from the electrons, and includes that of the atoms that move around a dopant or vacancy, which isn't ferroelectricity. Space groups hold within 0.012 Å, and coordinations are Hoppe's effective ones. A cell's framework is the bonds of the cations on Ti's sites, up to 1.3 times each one's mean length. The cell counts as its phase while it keeps most of the ideal framework's bonds, gains few others, and keeps roughly its shape, so it may be tilted, distorted, or rebuilt around a dopant.", "known_errors": ["Against measurements, where the first method is judged by marks that were set beforehand. In these checks alone, a cell with any polar distortion counts as having a 1/ε of 0, since none of the measured crystals is ferroelectric.", "1/ε of titanates and KTaO₃ at room temperature, in r²SCAN+rVV10, PBEsol and the LDA: 5 values are off by a mean 46%, 61% and 32%, or with signs −43%, −61% and −12% (mark 20%). That misses. Scored again afterwards, with each polar cell's own permittivity: 5 values are off by a mean 36%, 42% and 32%, or with signs −33%, −41% and −12%.", "1/ε of rutile, titanates and BaZrO₃ under 50 K, in r²SCAN+rVV10, PBEsol and the LDA: 6 values are off by a mean 32%, 49% and 31%, or with signs −27%, −49% and −2.7% (mark 20%). That misses.", "1/ε between undoped oxides or their axes, in r²SCAN+rVV10, PBEsol and the LDA: 20 changes are off by 23%, 24% and 26% of their mean size (mark 50%); the sign is right in 20, 20 and 20 of 20 (mark 80%). That passes. Scored again afterwards, with each polar cell's own permittivity: 20 changes are off by 24%, 26% and 26% of their mean size; the sign is right in 20, 19 and 20 of 20.", "That misses. Scored again afterwards, with each polar cell's own permittivity: 7 changes are off by 62%, 72% and 63% of their mean size; the sign is right in 8, 6 and 7 of 10.", "Whether a crystal, alloy or strained film is ferroelectric when cold, in r²SCAN+rVV10, PBEsol and the LDA: it's right in 17, 15 and 17 of 19 (mark 80%). That passes.", "SrTiO₃'s permittivity between ±1 MV/cm at room temperature, from a fit that is probably extrapolated, and which of two directions in rutile a field lowers more, in r²SCAN+rVV10, PBEsol and the LDA: 1 value is off by 39%, 54% and 17%, or with signs 39%, 54% and 17% (mark 30%); the sign is right in 1, 1 and 1 of 1 (mark 100%). That misses.", "Undoped oxides' soft modes at room temperature, in r²SCAN+rVV10, PBEsol and the LDA: 11 values are off by a mean 17%, 27% and 15%, or with signs −14%, −27% and −9% (mark 15%). That misses.", "Undoped oxides' lattice constants at room temperature, in r²SCAN+rVV10, PBEsol and the LDA: 12 values are off by a mean 0.2%, 0.3% and 1.2%, or with signs −0.2%, −0.3% and −1.2% (mark 0.5%). That passes.", "Undoped oxides' optical permittivity, which for the first method is PBEsol's on its structure, in r²SCAN+rVV10, PBEsol and the LDA: 7 values are off by a mean 15%, 16% and 15%, or with signs 15%, 16% and 15% (mark 10%). That misses.", "Undoped oxides' gaps, mostly optical ones, in HSE06, the dielectric-dependent hybrid, r²SCAN+rVV10, PBEsol and the LDA: 18 values are off by a mean 8%, 6%, 29%, 42% and 40%, or with signs −2.6%, 3.0%, −29%, −42% and −40% (mark 10%); 11 changes are off by 38%, 20%, 38%, 48% and 43% of their mean size (mark 50%); the sign is right in 10, 11, 10, 9 and 10 of 11 (mark 80%). That passes.", "A ferroelectric cell's permittivity is that of one frozen domain. So a dopant or strain that makes it more polar can lower it here, and yet raise it at room temperature, by bringing the Curie point nearer. No such permittivity has a check against measurements.", "A finer k-mesh moved a soft mode's force constant by up to 0.1 eV/Å² in rutile, anatase and SrTiO₃, which is about 3% of a permittivity of 100, and 30% of one of 1,000. Equivalent axes can differ by as much. Four cases were repeated whole on finer meshes, which moved their gaps by under 1%.", "In the first 63 repeats in Quantum ESPRESSO, with other potentials, PBEsol's 1/ε differed by a median 3%. Soft crystals differed more: KTaO₃'s permittivity was about 330 here and 2,500 there, and BaO's 109 and 75.", "A doped cell is one arrangement, and not an average over them. So the arrangement, and the cell's shape, can decide the sign of a change, and of a trend with the share.", "The learned potential slightly favours polar forms. Of the first 135 cells that were searched again from another seed, two ended lower, by 1 and 4 meV per formula unit. "], "doubts": ["Some of these results are doubtful; see the notes after them."], "static_permittivity_along_a_b_c": {"r²SCAN+rVV10": [212, 212, 37.3], "PBEsol": [244, 244, 37.1], "LDA": [176, 176, 43.4]}, "optical_permittivity_along_a_b_c": {"PBEsol on the r²SCAN+rVV10 structure": [6.13, 6.13, 5.62], "PBEsol": [6.1, 6.1, 5.59], "LDA": [6.22, 6.22, 5.83]}, "along b (the most polarisable axis in PBEsol)": {"static_permittivity's_numerical_range": {"r²SCAN+rVV10": [191, 239], "PBEsol": [214, 285], "LDA": [161, 195]}, "permittivity_between_fields_of_±1_MV_per_cm": {"r²SCAN+rVV10": 151, "PBEsol": 159, "LDA": 139}, "polarisation_gained_in_each_field_uC_per_cm2": {"r²SCAN+rVV10": [13.28, 13.28], "PBEsol": [14.0, 14.0], "LDA": [12.21, 12.21]}, "energy_stored_in_each_field_J_per_cm3": {"r²SCAN+rVV10": [5.74, 5.74], "PBEsol": [5.86, 5.86], "LDA": [5.47, 5.47]}}, "soft_mode_along_a_b_c_per_cm": {"r²SCAN+rVV10": [82, 82, 96], "PBEsol": [74, 74, 98], "LDA": [86, 86, 102]}, "its_share_of_the_ions'_permittivity": {"r²SCAN+rVV10": [0.71, 0.71, 0.24], "PBEsol": [0.72, 0.72, 0.23], "LDA": [0.59, 0.59, 0.29]}, "the_cell's_lowest_and_highest_optical_vibration_per_cm": {"PBEsol": [74, 808]}, "gap_eV": {"r²SCAN+rVV10": 2.58, "PBEsol": 2.2, "LDA": 2.22, "HSE06": 3.73, "dielectric-dependent hybrid": 3.72}, "dielectric-dependent_hybrid's_share_of_exact_exchange": 0.168, "space_group": {"r²SCAN+rVV10": "P4_2mc, with a polar distortion", "PBEsol": "P4_2mc, with a polar distortion", "LDA": "P4_2mc, with a polar distortion"}, "a_b_c_A": {"r²SCAN+rVV10": [3.855, 3.855, 3.908], "PBEsol": [3.846, 3.846, 3.91], "LDA": [3.815, 3.815, 3.849]}, "angles_deg": {"r²SCAN+rVV10": [90.0, 90.0, 90.0], "PBEsol": [90.0, 90.0, 90.0], "LDA": [90.0, 90.0, 90.0]}, "volume_per_formula_unit_A3": {"r²SCAN+rVV10": 58.08, "PBEsol": 57.82, "LDA": 56.01}, "mean_polar_shift_of_Ti_along_a_b_c_A": {"r²SCAN+rVV10": [0.0, 0.0, 0.162], "PBEsol": [0.0, 0.0, 0.171], "LDA": [0.0, 0.0, 0.141]}, "mean_angle_at_the_anions_that_join_octahedra_deg": {"r²SCAN+rVV10": 159.2, "PBEsol": 158.6, "LDA": 158.2}, "what_explains_them_in_r²SCAN+rVV10": {"by_element": {"Ca": {"mean_bond_A": 2.503, "shortest_bond_A": 2.35, "coordination": 8.1, "largest_shift_A": 0.45, "mean_PBEsol_born_charge_along_a_b_c_e": [2.51, 2.51, 2.57]}, "Ba": {"mean_bond_A": 2.778, "shortest_bond_A": 2.58, "coordination": 11.0, "largest_shift_A": 0.03, "mean_PBEsol_born_charge_along_a_b_c_e": [2.76, 2.76, 2.79]}, "Ti": {"mean_bond_A": 1.94, "shortest_bond_A": 1.83, "coordination": 5.5, "largest_shift_A": 0.19, "mean_PBEsol_born_charge_along_a_b_c_e": [6.72, 6.72, 5.8]}, "O": {"largest_shift_A": 0.4, "mean_PBEsol_born_charge_along_a_b_c_e": [-3.1, -3.1, -2.81]}}, "framework's_bonds": {"ideal": 48, "lost": 0, "new": 0}, "valence_edge": {"over_the_mean_potential_at_the_oxygen_cores_eV": 122.07, "elements'_shares": {"O": 0.97}}, "conduction_edge": {"over_the_mean_potential_at_the_oxygen_cores_eV": 124.65, "elements'_shares": {"Ti": 0.95}}}, "changes": {"from": "perovskite BaTiO₃, stress-free", "1000 over the mean static permittivity": {"r²SCAN+rVV10": -14.0, "PBEsol": -12.2, "LDA": -3.6, "methods_agree_on_the_sign": "yes"}, "the permittivity between fields of ±1 MV/cm along the most polarisable axis": {"r²SCAN+rVV10": 97.6, "PBEsol": 92.6, "LDA": -120.0, "methods_agree_on_the_sign": "no"}, "the gap, in eV": {"r²SCAN+rVV10": -0.17, "PBEsol": -0.12, "LDA": 0.09, "HSE06": -0.14, "dielectric-dependent hybrid": -0.16, "methods_agree_on_the_sign": "no"}}, "r²SCAN+rVV10_structure": {"cell_A": [[7.71, 0.0, 0.0], [0.0, 7.71, 0.0], [0.0, 0.0, 7.816]], "fractional_positions": {"Ca": "0.0000 0.0000 0.0221; 0.0000 0.0000 0.5221; 0.0000 0.5000 0.0478; 0.0000 0.5000 0.5059; 0.5000 0.0000 0.0059; 0.5000 0.0000 0.5478", "Ba": "0.5000 0.5000 0.9940; 0.5000 0.5000 0.4940", "Ti": "0.2494 0.2383 0.2612; 0.2383 0.2494 0.7612; 0.2494 0.7617 0.2612; 0.2383 0.7506 0.7612; 0.7506 0.2383 0.2612; 0.7617 0.2494 0.7612; 0.7506 0.7617 0.2612; 0.7617 0.7506 0.7612", "O": "0.2066 0.2782 0.9916; 0.0000 0.2176 0.2765; 0.2606 0.0000 0.1920; 0.2782 0.2066 0.4916; 0.0000 0.2606 0.6920; 0.2176 0.0000 0.7765; 0.2066 0.7218 0.9916; 0.0000 0.7824 0.2765; 0.2212 0.5000 0.2734; 0.2782 0.7934 0.4916; 0.0000 0.7394 0.6920; 0.2538 0.5000 0.7176; 0.7934 0.2782 0.9916; 0.5000 0.2538 0.2176; 0.7394 0.0000 0.1920; 0.7218 0.2066 0.4916; 0.5000 0.2212 0.7734; 0.7824 0.0000 0.7765; 0.7934 0.7218 0.9916; 0.5000 0.7462 0.2176; 0.7788 0.5000 0.2734; 0.7218 0.7934 0.4916; 0.5000 0.7788 0.7734; 0.7462 0.5000 0.7176"}}, "notes_on_the_results": {"doubts": ["In r²SCAN+rVV10, PBEsol and the LDA the cell is polar, so its permittivity may be a frozen ferroelectric's, and far from that at room temperature."]}, "run_times": ["a search with the learned potential PET-MAD, 3 runs (20 to 40 atoms): 81 to 167 s each on 16 vCPUs (AMD EPYC).", "PBEsol relaxation in VASP, 3 runs (40 atoms): 253 to 368 s each on 32 vCPUs (AMD EPYC).", "PBEsol forces on displaced atoms in VASP, 3 runs (40 atoms): 967 to 1,832 s each on 32 vCPUs (AMD EPYC, Intel Xeon).", "r²SCAN+rVV10 relaxation in VASP (40 atoms): 1,053 s on 32 vCPUs (Intel Xeon).", "PBEsol permittivity and Born charges by perturbation theory in VASP, 2 runs (40 atoms): 1,741 to 1,987 s each on 32 vCPUs (AMD EPYC).", "r²SCAN+rVV10 forces on displaced atoms in VASP, 3 runs (40 atoms): 949 to 1,329 s each on 32 vCPUs (AMD EPYC, Intel Xeon).", "r²SCAN+rVV10 relaxation under constant forces in VASP, 2 runs (40 atoms): 915 to 1,668 s each on 32 vCPUs (AMD EPYC).", "r²SCAN+rVV10 levels on a fine mesh in VASP (40 atoms): 772 s on 32 vCPUs (AMD EPYC).", "PBEsol relaxation under constant forces in VASP (40 atoms): 830 s on 32 vCPUs (AMD EPYC).", "PBEsol levels on a fine mesh in VASP, 2 runs (40 atoms): 311 to 507 s each on 32 vCPUs (Intel Xeon).", "LDA relaxation in VASP (40 atoms): 397 s on 32 vCPUs (AMD EPYC).", "LDA forces on displaced atoms in VASP, 2 runs (40 atoms): 291 to 840 s each on 32 vCPUs (AMD EPYC, Intel Xeon).", "LDA permittivity and Born charges by perturbation theory in VASP (40 atoms): 2,192 s on 32 vCPUs (AMD EPYC).", "LDA relaxation under constant forces in VASP (40 atoms): 582 s on 32 vCPUs (AMD EPYC).", "LDA levels on a fine mesh in VASP (40 atoms): 595 s on 32 vCPUs (AMD EPYC).", "HSE06 single point in VASP, 3 runs (20 to 40 atoms): 410 to 828 s each on 32 vCPUs (AMD EPYC, Intel Xeon).", "dielectric-dependent hybrid single point in VASP (40 atoms): 1,136 s on 32 vCPUs (Intel Xeon).", "PBEsol relaxation in VASP, 6 runs (20 atoms): 103 to 265 s each on 16 vCPUs (AMD EPYC, Intel Xeon).", "PBEsol forces on displaced atoms in VASP, 4 runs (20 atoms): 582 to 845 s each on 16 vCPUs (AMD EPYC).", "r²SCAN+rVV10 relaxation in VASP, 2 runs (20 atoms): 628 to 630 s each on 16 vCPUs (AMD EPYC).", "PBEsol permittivity and Born charges by perturbation theory in VASP, 2 runs (20 atoms): 872 to 1,120 s each on 16 vCPUs (AMD EPYC, Intel Xeon).", "r²SCAN+rVV10 forces on displaced atoms in VASP, 5 runs (20 atoms): 498 to 1,066 s each on 16 vCPUs (AMD EPYC, Intel Xeon).", "LDA relaxation in VASP, 2 runs (20 atoms): 141 to 174 s each on 16 vCPUs (AMD EPYC, Intel Xeon).", "LDA forces on displaced atoms in VASP, 3 runs (20 atoms): 151 to 623 s each on 16 vCPUs (AMD EPYC).", "PBEsol levels on a fine mesh in VASP, 2 runs (20 atoms): 107 to 291 s each on 16 vCPUs (AMD EPYC, Intel Xeon)."]}